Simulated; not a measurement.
{"material": "amorphous Hf₀.₉Zr₀.₁O₂ on 4H-SiC", "family": "amorphous insulators on GaN and silicon carbide", "design": {"channel": "4H-SiC", "host": "Hf", "guest": "Zr", "share": 0.1, "nitrogen": 0}, "what": "one periodic stack of amorphous Hf₀.₉Zr₀.₁O₂ and 4H-SiC(0001), with two interfaces", "formula": "Hf28Zr3C120H24O74Si120", "method": "Quenched from the melt with the learned potential PET-MAD, and partly relaxed in r²SCAN with the channel's inner planes held. The barriers use this stack's line-up, HSE06 edges for the channel, and dielectric-dependent PBE0 edges for the vibrating glass. The channel is two mirrored halves, whose backs are capped with hydrogen and face each other across a gap.", "check_against_measurements": {"summary": "Barriers for holes were compared with 18 photoemission values from three groups, mostly of simple oxides on GaN. A change of insulator within one group's values was 0.63 eV off, against 1.03 eV for predicting no change, but among the metal oxides alone it was hardly better than predicting no change. Barriers for electrons failed the same check (1.6 eV off, no better than no change), and oxynitrides, the interface's own dipole and the other properties are unchecked.", "properties": {"barrier for holes": {"bar": "missed, with an error in a change of 0.63 eV, where 0.5 was allowed and predicting no change gives 1.03", "least_change_taken_as_resolved": "0.65 eV"}}, "failed": {"barrier for electrons": "an error in a change of 1.63 eV, against a bar of 0.50 and 1.60 for predicting no change"}}, "known_limit": "Against 12 measured cases on GaN and SiC, ten of this method's conduction edges were within about 0.8 eV, as often high as low. MgO's was about 3 eV too low, and that of an oxide of Al and Ti 1.5 eV too high. So a change in the barrier for electrons between insulators was no better than predicting none.", "caveats": ["By our own rule, a cell is partly crystallised if its cations' strongest Bragg peak is over half a perfect crystal's. Glassy ones have 0.15 to 0.4 of it, and some lie between.", "The hybrid's gaps of these glasses can miss those of real films by about 2 eV either way. Silica's is 9.9 eV against a measured 8.9 (Afanas'ev and Stesmans, 2000), and MgO's barriers on GaN are 2.3 eV for holes and 0.1 for electrons, against a measured 1.2 and 2.8 (Supardan and colleagues, 2019)."], "against_photoemission": "This very pair wasn't compared. In the check's HfO₂ on 4H-SiC, the insulator's conduction edge over the channel's valence edge is 0.23 eV above one group's measured value, and the barrier for holes is 0.57 eV above one group's measured value. This design may miss by another amount.", "quench_ps": 13.8, "partly_crystallised": false, "strongest_bragg_peak_of_the_cations": 0.285, "barriers_ev": {"electrons": 0.97, "holes": 2.018}, "r2scan_gap_at_one_k_point_ev": 1.66, "largest_force_left_ev_angstrom": 0.096, "structure_from_learned_potential": {"lattice_angstrom": [[9.228, 5.328, 0.0], [-9.228, 5.328, 0.0], [0.0, 0.0, 43.431]], "sites_fractional": [["Si", 0.0044, 0.5088, 0.6306], ["Si", 0.1708, 0.8378, 0.6308], ["Si", 0.0082, 0.0056, 0.631], ["Si", 0.1712, 0.3351, 0.6318], ["Si", 0.3357, 0.6733, 0.631], ["Si", 0.3336, 0.1694, 0.6324], ["Si", 0.5021, 0.5049, 0.6317], ["Si", 0.6722, 0.837, 0.6316], ["Si", 0.4997, 0.0037, 0.6317], ["Si", 0.6751, 0.3447, 0.6329], ["Si", 0.8364, 0.6723, 0.6302], ["Si", 0.8361, 0.1715, 0.6233], ["C", 0.1707, 0.6714, 0.6159], ["C", 0.336, 0.0051, 0.6162], ["C", 0.1695, 0.1706, 0.6159], ["C", 0.3344, 0.504, 0.6172], ["C", 0.5057, 0.8387, 0.6171], ["C", 0.5035, 0.3371, 0.6184], ["C", 0.6689, 0.6708, 0.6163], ["C", 0.8378, 0.0038, 0.6171], ["C", 0.6686, 0.1722, 0.6177], ["C", 0.8373, 0.5063, 0.6157], ["C", 0.0034, 0.8379, 0.6164], ["C", 0.0041, 0.3385, 0.6173], ["Si", 0.1674, 0.6678, 0.5729], ["Si", 0.3334, 0.0008, 0.5732], ["Si", 0.1677, 0.1671, 0.573], ["Si", 0.3336, 0.5006, 0.5735], ["Si", 0.5005, 0.8336, 0.5734], ["Si", 0.5006, 0.3341, 0.574], ["Si", 0.6664, 0.6668, 0.5731], ["Si", 0.8339, 0.9998, 0.5724], ["Si", 0.666, 0.1677, 0.5728], ["Si", 0.8337, 0.5015, 0.5729], ["Si", 0.001, 0.8341, 0.573], ["Si", 0.0014, 0.3347, 0.5725], ["C", 0.1667, 0.5, 0.5586], ["C", 0.3333, 0.8333, 0.5586], ["C", 0.1667, 1.0, 0.5586], ["C", 0.3333, 0.3333, 0.5586], ["C", 0.5, 0.6667, 0.5586], ["C", 0.5, 0.1667, 0.5586], ["C", 0.6667, 0.5, 0.5586], ["C", 0.8333, 0.8333, 0.5586], ["C", 0.6667, 1.0, 0.5586], ["C", 0.8333, 0.3333, 0.5586], ["C", 0.0, 0.6667, 0.5586], ["C", 0.0, 0.1667, 0.5586], ["Si", 0.1667, 0.5, 0.515], ["Si", 0.3333, 0.8333, 0.515], ["Si", 0.1667, 1.0, 0.515], ["Si", 0.3333, 0.3333, 0.515], ["Si", 0.5, 0.6667, 0.515], ["Si", 0.5, 0.1667, 0.515], ["Si", 0.6667, 0.5, 0.515], ["Si", 0.8333, 0.8333, 0.515], ["Si", 0.6667, 1.0, 0.515], ["Si", 0.8333, 0.3333, 0.515], ["Si", 0.0, 0.6667, 0.515], ["Si", 0.0, 0.1667, 0.515], ["C", 0.1667, 0.6667, 0.5005], ["C", 0.3333, 0.0, 0.5005], ["C", 0.1667, 0.1667, 0.5005], ["C", 0.3333, 0.5, 0.5005], ["C", 0.5, 0.8333, 0.5005], ["C", 0.5, 0.3333, 0.5005], ["C", 0.6667, 0.6667, 0.5005], ["C", 0.8333, 0.0, 0.5005], ["C", 0.6667, 0.1667, 0.5005], ["C", 0.8333, 0.5, 0.5005], ["C", 0.0, 0.8333, 0.5005], ["C", 0.0, 0.3333, 0.5005], ["Si", 0.1667, 0.6667, 0.457], ["Si", 0.3333, 0.0, 0.457], ["Si", 0.1667, 0.1667, 0.457], ["Si", 0.3333, 0.5, 0.457], ["Si", 0.5, 0.8333, 0.457], ["Si", 0.5, 0.3333, 0.457], ["Si", 0.6667, 0.6667, 0.457], ["Si", 0.8333, 0.0, 0.457], ["Si", 0.6667, 0.1667, 0.457], ["Si", 0.8333, 0.5, 0.457], ["Si", 0.0, 0.8333, 0.457], ["Si", 0.0, 0.3333, 0.457], ["C", 1.0, 0.5, 0.4427], ["C", 0.1667, 0.8333, 0.4427], ["C", 0.0, 0.0, 0.4427], ["C", 0.1667, 0.3333, 0.4427], ["C", 0.3333, 0.6667, 0.4427], ["C", 0.3333, 0.1667, 0.4427], ["C", 0.5, 0.5, 0.4427], ["C", 0.6667, 0.8333, 0.4427], ["C", 0.5, 1.0, 0.4427], ["C", 0.6667, 0.3333, 0.4427], ["C", 0.8333, 0.6667, 0.4427], ["C", 0.8333, 0.1667, 0.4427], ["Si", 1.0, 0.5, 0.3991], ["Si", 0.1667, 0.8333, 0.3991], ["Si", 0.0, 0.0, 0.3991], ["Si", 0.1667, 0.3333, 0.3991], ["Si", 0.3333, 0.6667, 0.3991], ["Si", 0.3333, 0.1667, 0.3991], ["Si", 0.5, 0.5, 0.3991], ["Si", 0.6667, 0.8333, 0.3991], ["Si", 0.5, 1.0, 0.3991], ["Si", 0.6667, 0.3333, 0.3991], ["Si", 0.8333, 0.6667, 0.3991], ["Si", 0.8333, 0.1667, 0.3991], ["C", 0.1667, 0.6667, 0.3846], ["C", 0.3333, 0.0, 0.3846], ["C", 0.1667, 0.1667, 0.3846], ["C", 0.3333, 0.5, 0.3846], ["C", 0.5, 0.8333, 0.3846], ["C", 0.5, 0.3333, 0.3846], ["C", 0.6667, 0.6667, 0.3846], ["C", 0.8333, 0.0, 0.3846], ["C", 0.6667, 0.1667, 0.3846], ["C", 0.8333, 0.5, 0.3846], ["C", 0.0, 0.8333, 0.3846], ["C", 0.0, 0.3333, 0.3846], ["H", 0.1667, 0.6667, 0.3599], ["H", 0.3333, 0.0, 0.3599], ["H", 0.1667, 0.1667, 0.3599], ["H", 0.3333, 0.5, 0.3599], ["H", 0.5, 0.8333, 0.3599], ["H", 0.5, 0.3333, 0.3599], ["H", 0.6667, 0.6667, 0.3599], ["H", 0.8333, 0.0, 0.3599], ["H", 0.6667, 0.1667, 0.3599], ["H", 0.8333, 0.5, 0.3599], ["H", 0.0, 0.8333, 0.3599], ["H", 0.0, 0.3333, 0.3599], ["Si", 0.0001, 0.501, 0.9998], ["Si", 0.1642, 0.8331, 0.9991], ["Si", 0.9981, 0.0017, 0.9993], ["Si", 0.1621, 0.3325, 0.0002], ["Si", 0.3352, 0.6734, 0.9992], ["Si", 0.3348, 0.1711, 0.999], ["Si", 0.498, 0.5028, 0.9997], ["Si", 0.6681, 0.8366, 0.9999], ["Si", 0.4999, 0.005, 0.9994], ["Si", 0.6682, 0.3372, 0.0009], ["Si", 0.8319, 0.6666, 0.0], ["Si", 0.8312, 0.1683, 0.0], ["C", 0.1675, 0.669, 0.0141], ["C", 0.3316, 0.0018, 0.0133], ["C", 0.1669, 0.1679, 0.014], ["C", 0.3307, 0.5026, 0.0134], ["C", 0.5011, 0.8383, 0.014], ["C", 0.4999, 0.337, 0.0143], ["C", 0.6653, 0.6676, 0.0141], ["C", 0.8331, 0.0022, 0.0146], ["C", 0.6653, 0.1682, 0.0145], ["C", 0.8344, 0.5021, 0.015], ["C", 0.9993, 0.8351, 0.0136], ["C", 0.9983, 0.3341, 0.0146], ["Si", 0.167, 0.6671, 0.0577], ["Si", 0.3329, 0.0002, 0.0575], ["Si", 0.1667, 0.1667, 0.0577], ["Si", 0.3327, 0.5006, 0.0576], ["Si", 0.5002, 0.8345, 0.0577], ["Si", 0.4999, 0.3342, 0.0578], ["Si", 0.6664, 0.6666, 0.0578], ["Si", 0.8333, 0.0003, 0.0579], ["Si", 0.6663, 0.1665, 0.058], ["Si", 0.8336, 0.5004, 0.0581], ["Si", 0.0001, 0.8337, 0.0575], ["Si", 0.9997, 0.3334, 0.058], ["C", 0.1667, 0.5, 0.0723], ["C", 0.3333, 0.8333, 0.0723], ["C", 0.1667, 1.0, 0.0723], ["C", 0.3333, 0.3333, 0.0723], ["C", 0.5, 0.6667, 0.0723], ["C", 0.5, 0.1667, 0.0723], ["C", 0.6667, 0.5, 0.0723], ["C", 0.8333, 0.8333, 0.0723], ["C", 0.6667, 1.0, 0.0723], ["C", 0.8333, 0.3333, 0.0723], ["C", 0.0, 0.6667, 0.0723], ["C", 0.0, 0.1667, 0.0723], ["Si", 0.1667, 0.5, 0.1159], ["Si", 0.3333, 0.8333, 0.1159], ["Si", 0.1667, 1.0, 0.1159], ["Si", 0.3333, 0.3333, 0.1159], ["Si", 0.5, 0.6667, 0.1159], ["Si", 0.5, 0.1667, 0.1159], ["Si", 0.6667, 0.5, 0.1159], ["Si", 0.8333, 0.8333, 0.1159], ["Si", 0.6667, 1.0, 0.1159], ["Si", 0.8333, 0.3333, 0.1159], ["Si", 0.0, 0.6667, 0.1159], ["Si", 0.0, 0.1667, 0.1159], ["C", 0.1667, 0.6667, 0.1305], ["C", 0.3333, 0.0, 0.1305], ["C", 0.1667, 0.1667, 0.1305], ["C", 0.3333, 0.5, 0.1305], ["C", 0.5, 0.8333, 0.1305], ["C", 0.5, 0.3333, 0.1305], ["C", 0.6667, 0.6667, 0.1305], ["C", 0.8333, 0.0, 0.1305], ["C", 0.6667, 0.1667, 0.1305], ["C", 0.8333, 0.5, 0.1305], ["C", 0.0, 0.8333, 0.1305], ["C", 0.0, 0.3333, 0.1305], ["Si", 0.1667, 0.6667, 0.1739], ["Si", 0.3333, 0.0, 0.1739], ["Si", 0.1667, 0.1667, 0.1739], ["Si", 0.3333, 0.5, 0.1739], ["Si", 0.5, 0.8333, 0.1739], ["Si", 0.5, 0.3333, 0.1739], ["Si", 0.6667, 0.6667, 0.1739], ["Si", 0.8333, 0.0, 0.1739], ["Si", 0.6667, 0.1667, 0.1739], ["Si", 0.8333, 0.5, 0.1739], ["Si", 0.0, 0.8333, 0.1739], ["Si", 0.0, 0.3333, 0.1739], ["C", 1.0, 0.5, 0.1883], ["C", 0.1667, 0.8333, 0.1883], ["C", 0.0, 0.0, 0.1883], ["C", 0.1667, 0.3333, 0.1883], ["C", 0.3333, 0.6667, 0.1883], ["C", 0.3333, 0.1667, 0.1883], ["C", 0.5, 0.5, 0.1883], ["C", 0.6667, 0.8333, 0.1883], ["C", 0.5, 1.0, 0.1883], ["C", 0.6667, 0.3333, 0.1883], ["C", 0.8333, 0.6667, 0.1883], ["C", 0.8333, 0.1667, 0.1883], ["Si", 1.0, 0.5, 0.2319], ["Si", 0.1667, 0.8333, 0.2319], ["Si", 0.0, 0.0, 0.2319], ["Si", 0.1667, 0.3333, 0.2319], ["Si", 0.3333, 0.6667, 0.2319], ["Si", 0.3333, 0.1667, 0.2319], ["Si", 0.5, 0.5, 0.2319], ["Si", 0.6667, 0.8333, 0.2319], ["Si", 0.5, 1.0, 0.2319], ["Si", 0.6667, 0.3333, 0.2319], ["Si", 0.8333, 0.6667, 0.2319], ["Si", 0.8333, 0.1667, 0.2319], ["C", 0.1667, 0.6667, 0.2464], ["C", 0.3333, 0.0, 0.2464], ["C", 0.1667, 0.1667, 0.2464], ["C", 0.3333, 0.5, 0.2464], ["C", 0.5, 0.8333, 0.2464], ["C", 0.5, 0.3333, 0.2464], ["C", 0.6667, 0.6667, 0.2464], ["C", 0.8333, 0.0, 0.2464], ["C", 0.6667, 0.1667, 0.2464], ["C", 0.8333, 0.5, 0.2464], ["C", 0.0, 0.8333, 0.2464], ["C", 0.0, 0.3333, 0.2464], ["H", 0.1667, 0.6667, 0.2711], ["H", 0.3333, 0.0, 0.2711], ["H", 0.1667, 0.1667, 0.2711], ["H", 0.3333, 0.5, 0.2711], ["H", 0.5, 0.8333, 0.2711], ["H", 0.5, 0.3333, 0.2711], ["H", 0.6667, 0.6667, 0.2711], ["H", 0.8333, 0.0, 0.2711], ["H", 0.6667, 0.1667, 0.2711], ["H", 0.8333, 0.5, 0.2711], ["H", 0.0, 0.8333, 0.2711], ["H", 0.0, 0.3333, 0.2711], ["O", 0.9922, 0.011, 0.9617], ["O", 0.5291, 0.9569, 0.7891], ["Hf", 0.818, 0.3515, 0.8665], ["O", 0.7124, 0.4668, 0.7308], ["O", 0.1645, 0.3925, 0.7867], ["O", 0.3707, 0.0223, 0.9068], ["Zr", 0.3731, 0.1512, 0.7619], ["O", 0.8339, 0.1694, 0.9624], ["Hf", 0.9443, 0.6134, 0.9334], ["O", 0.2808, 0.9856, 0.7297], ["O", 0.5007, 0.5247, 0.669], ["O", 0.4321, 0.3924, 0.7874], ["O", 0.65, 0.6708, 0.9013], ["Zr", 0.5017, 0.6791, 0.6954], ["O", 0.7799, 0.5412, 0.8504], ["O", 0.7244, 0.5336, 0.7869], ["O", 0.7565, 0.3171, 0.8162], ["O", 0.1849, 0.1045, 0.8558], ["O", 0.947, 0.4458, 0.7291], ["O", 0.2068, 0.8706, 0.8455], ["O", 0.3251, 0.6564, 0.844], ["O", 0.8598, 0.0296, 0.8955], ["O", 0.6666, 0.3313, 0.9636], ["Hf", 0.0934, 0.7801, 0.7559], ["Hf", 0.5812, 0.3654, 0.8161], ["O", 0.2113, 0.7068, 0.7293], ["O", 0.6918, 0.9024, 0.8352], ["O", 0.1446, 0.2043, 0.9065], ["O", 0.6789, 0.1632, 0.8998], ["O", 0.1827, 0.1309, 0.7767], ["Hf", 0.6619, 0.9821, 0.8776], ["O", 0.9382, 0.8409, 0.8379], ["O", 0.979, 0.0892, 0.8148], ["Hf", 0.3212, 0.8389, 0.9317], ["O", 0.5856, 0.2601, 0.7712], ["O", 0.4908, 0.0146, 0.9606], ["O", 0.5915, 0.6754, 0.7874], ["O", 0.0068, 0.0053, 0.6688], ["O", 0.1804, 0.8376, 0.6679], ["Hf", 0.5395, 0.8046, 0.7614], ["O", 0.0067, 0.5152, 0.6674], ["O", 0.3401, 0.5116, 0.9094], ["O", 0.9586, 0.738, 0.7193], ["O", 0.8652, 0.2369, 0.7726], ["Zr", 0.7356, 0.1016, 0.8066], ["Hf", 0.1604, 0.5119, 0.7496], ["O", 0.3415, 0.6793, 0.7853], ["Hf", 0.3532, 0.8344, 0.8187], ["O", 0.6795, 0.7278, 0.7265], ["O", 0.6905, 0.8359, 0.6698], ["O", 0.1927, 0.3742, 0.848], ["O", 0.5024, 0.8402, 0.9075], ["O", 0.703, 0.3659, 0.6695], ["Hf", 0.8724, 0.8508, 0.7014], ["O", 0.1515, 0.316, 0.9619], ["O", 0.0174, 0.5328, 0.8564], ["O", 0.8349, 0.6603, 0.9626], ["O", 0.3121, 0.1662, 0.6693], ["Hf", 0.1866, 0.5216, 0.8803], ["O", 0.3543, 0.6973, 0.961], ["O", 0.2445, 0.9063, 0.788], ["O", 0.6646, 0.8286, 0.9626], ["O", 0.7873, 0.4578, 0.9056], ["O", 0.8255, 0.1696, 0.8501], ["Hf", 0.3759, 0.0944, 0.8628], ["O", 0.1222, 0.3172, 0.731], ["Hf", 0.0348, 0.1773, 0.8629], ["O", 0.5054, 0.8587, 0.7194], ["O", 0.1628, 0.8201, 0.9608], ["Hf", 0.5266, 0.6882, 0.9325], ["Hf", 0.7908, 0.8236, 0.8055], ["O", 0.9821, 0.7636, 0.9014], ["Hf", 0.0176, 0.1681, 0.7656], ["O", 0.3482, 0.6937, 0.6691], ["Hf", 0.341, 0.4999, 0.8143], ["Hf", 0.6193, 0.4945, 0.8816], ["Hf", 0.5668, 0.5085, 0.7522], ["Hf", 0.193, 0.2036, 0.7008], ["O", 0.4064, 0.5784, 0.7366], ["O", 0.4917, 0.0053, 0.6686], ["O", 0.4811, 0.5054, 0.9613], ["Hf", 0.5553, 0.1967, 0.9308], ["O", 0.0011, 0.0409, 0.7258], ["O", 0.4757, 0.32, 0.909], ["O", 0.3494, 0.1892, 0.9611], ["O", 0.169, 0.3242, 0.6691], ["O", 0.4956, 0.9891, 0.8495], ["Hf", 0.3341, 0.8773, 0.6987], ["Hf", 0.862, 0.5211, 0.6961], ["O", 0.4998, 0.4789, 0.8434], ["O", 0.7674, 0.9575, 0.7741], ["Hf", 0.9634, 0.1403, 0.9344], ["O", 0.0285, 0.5888, 0.7773], ["O", 0.3863, 0.1492, 0.8159], ["Hf", 0.3142, 0.3301, 0.933], ["O", 0.8395, 0.6797, 0.6682], ["O", 0.0014, 0.505, 0.9626], ["O", 0.97, 0.8502, 0.7805], ["Hf", 0.9928, 0.7119, 0.8604], ["O", 0.3802, 0.2927, 0.7293], ["Hf", 0.8156, 0.4128, 0.7675], ["O", 0.5774, 0.2802, 0.8604], ["O", 0.9988, 0.3318, 0.8917], ["O", 0.1705, 0.6691, 0.9081], ["Hf", 0.1311, 0.9968, 0.8141]]}, "structure_after_r2scan": {"lattice_angstrom": [[9.228, 5.328, 0.0], [-9.228, 5.328, 0.0], [0.0, 0.0, 43.431]], "sites_fractional": [["Si", 0.0022, 0.5028, 0.6307], ["Si", 0.1686, 0.8323, 0.6312], ["Si", 0.0054, 0.0004, 0.6309], ["Si", 0.1683, 0.3299, 0.6317], ["Si", 0.3339, 0.6667, 0.631], ["Si", 0.3308, 0.1638, 0.6321], ["Si", 0.5, 0.4984, 0.6312], ["Si", 0.6694, 0.8304, 0.6319], ["Si", 0.4967, 0.997, 0.6325], ["Si", 0.6713, 0.3378, 0.6324], ["Si", 0.834, 0.6655, 0.6301], ["Si", 0.834, 0.167, 0.6238], ["C", 0.169, 0.6665, 0.6161], ["C", 0.3341, 0.9998, 0.6165], ["C", 0.1669, 0.1659, 0.6158], ["C", 0.3325, 0.4989, 0.617], ["C", 0.5035, 0.8335, 0.6174], ["C", 0.501, 0.3316, 0.6179], ["C", 0.6673, 0.6655, 0.6162], ["C", 0.8351, 0.9991, 0.6174], ["C", 0.6655, 0.1659, 0.6179], ["C", 0.8352, 0.5007, 0.6157], ["C", 0.0013, 0.833, 0.6166], ["C", 0.002, 0.3337, 0.6169], ["Si", 0.1672, 0.667, 0.5731], ["Si", 0.3331, 0.9997, 0.5735], ["Si", 0.1671, 0.1663, 0.573], ["Si", 0.3331, 0.4996, 0.5735], ["Si", 0.5002, 0.8328, 0.5736], ["Si", 0.5002, 0.3332, 0.5739], ["Si", 0.6661, 0.666, 0.5731], ["Si", 0.8334, 0.9992, 0.5725], ["Si", 0.6655, 0.1665, 0.5728], ["Si", 0.8334, 0.5006, 0.5729], ["Si", 0.001, 0.8334, 0.5732], ["Si", 0.0009, 0.3339, 0.5725], ["C", 0.1667, 0.5, 0.5586], ["C", 0.3333, 0.8333, 0.5586], ["C", 0.1667, 1.0, 0.5586], ["C", 0.3333, 0.3333, 0.5586], ["C", 0.5, 0.6667, 0.5586], ["C", 0.5, 0.1667, 0.5586], ["C", 0.6667, 0.5, 0.5586], ["C", 0.8333, 0.8333, 0.5586], ["C", 0.6667, 1.0, 0.5586], ["C", 0.8333, 0.3333, 0.5586], ["C", 0.0, 0.6667, 0.5586], ["C", 0.0, 0.1667, 0.5586], ["Si", 0.1667, 0.5, 0.515], ["Si", 0.3333, 0.8333, 0.515], ["Si", 0.1667, 1.0, 0.515], ["Si", 0.3333, 0.3333, 0.515], ["Si", 0.5, 0.6667, 0.515], ["Si", 0.5, 0.1667, 0.515], ["Si", 0.6667, 0.5, 0.515], ["Si", 0.8333, 0.8333, 0.515], ["Si", 0.6667, 1.0, 0.515], ["Si", 0.8333, 0.3333, 0.515], ["Si", 0.0, 0.6667, 0.515], ["Si", 0.0, 0.1667, 0.515], ["C", 0.1667, 0.6667, 0.5005], ["C", 0.3333, 0.0, 0.5005], ["C", 0.1667, 0.1667, 0.5005], ["C", 0.3333, 0.5, 0.5005], ["C", 0.5, 0.8333, 0.5005], ["C", 0.5, 0.3333, 0.5005], ["C", 0.6667, 0.6667, 0.5005], ["C", 0.8333, 0.0, 0.5005], ["C", 0.6667, 0.1667, 0.5005], ["C", 0.8333, 0.5, 0.5005], ["C", 0.0, 0.8333, 0.5005], ["C", 0.0, 0.3333, 0.5005], ["Si", 0.1667, 0.6667, 0.457], ["Si", 0.3333, 0.0, 0.457], ["Si", 0.1667, 0.1667, 0.457], ["Si", 0.3333, 0.5, 0.457], ["Si", 0.5, 0.8333, 0.457], ["Si", 0.5, 0.3333, 0.457], ["Si", 0.6667, 0.6667, 0.457], ["Si", 0.8333, 0.0, 0.457], ["Si", 0.6667, 0.1667, 0.457], ["Si", 0.8333, 0.5, 0.457], ["Si", 0.0, 0.8333, 0.457], ["Si", 0.0, 0.3333, 0.457], ["C", 1.0, 0.5, 0.4427], ["C", 0.1667, 0.8333, 0.4427], ["C", 0.0, 0.0, 0.4427], ["C", 0.1667, 0.3333, 0.4427], ["C", 0.3333, 0.6667, 0.4427], ["C", 0.3333, 0.1667, 0.4427], ["C", 0.5, 0.5, 0.4427], ["C", 0.6667, 0.8333, 0.4427], ["C", 0.5, 1.0, 0.4427], ["C", 0.6667, 0.3333, 0.4427], ["C", 0.8333, 0.6667, 0.4427], ["C", 0.8333, 0.1667, 0.4427], ["Si", 1.0, 0.5, 0.3991], ["Si", 0.1667, 0.8333, 0.3991], ["Si", 0.0, 0.0, 0.3991], ["Si", 0.1667, 0.3333, 0.3991], ["Si", 0.3333, 0.6667, 0.3991], ["Si", 0.3333, 0.1667, 0.3991], ["Si", 0.5, 0.5, 0.3991], ["Si", 0.6667, 0.8333, 0.3991], ["Si", 0.5, 1.0, 0.3991], ["Si", 0.6667, 0.3333, 0.3991], ["Si", 0.8333, 0.6667, 0.3991], ["Si", 0.8333, 0.1667, 0.3991], ["C", 0.1667, 0.6667, 0.3846], ["C", 0.3333, 0.0, 0.3846], ["C", 0.1667, 0.1667, 0.3846], ["C", 0.3333, 0.5, 0.3846], ["C", 0.5, 0.8333, 0.3846], ["C", 0.5, 0.3333, 0.3846], ["C", 0.6667, 0.6667, 0.3846], ["C", 0.8333, 0.0, 0.3846], ["C", 0.6667, 0.1667, 0.3846], ["C", 0.8333, 0.5, 0.3846], ["C", 0.0, 0.8333, 0.3846], ["C", 0.0, 0.3333, 0.3846], ["H", 0.1667, 0.6667, 0.3599], ["H", 0.3333, 0.0, 0.3599], ["H", 0.1667, 0.1667, 0.3599], ["H", 0.3333, 0.5, 0.3599], ["H", 0.5, 0.8333, 0.3599], ["H", 0.5, 0.3333, 0.3599], ["H", 0.6667, 0.6667, 0.3599], ["H", 0.8333, 0.0, 0.3599], ["H", 0.6667, 0.1667, 0.3599], ["H", 0.8333, 0.5, 0.3599], ["H", 0.0, 0.8333, 0.3599], ["H", 0.0, 0.3333, 0.3599], ["Si", 0.0006, 0.5006, 0.0005], ["Si", 0.1667, 0.8327, 0.9991], ["Si", 0.9971, 0.0005, 0.9991], ["Si", 0.1609, 0.3296, 0.0001], ["Si", 0.3344, 0.6692, 0.9995], ["Si", 0.3338, 0.1668, 0.0], ["Si", 0.4962, 0.4983, 0.0006], ["Si", 0.6659, 0.8327, 0.0001], ["Si", 0.4995, 0.0024, 0.9992], ["Si", 0.6672, 0.3353, 0.0013], ["Si", 0.8286, 0.6664, 0.0015], ["Si", 0.83, 0.1662, 1.0], ["C", 0.1675, 0.667, 0.0142], ["C", 0.3323, 0.9999, 0.014], ["C", 0.166, 0.1658, 0.0142], ["C", 0.3292, 0.4992, 0.0137], ["C", 0.4999, 0.8358, 0.0139], ["C", 0.4997, 0.3341, 0.0147], ["C", 0.6622, 0.6651, 0.0152], ["C", 0.8313, 0.9999, 0.0144], ["C", 0.6648, 0.167, 0.0144], ["C", 0.8337, 0.501, 0.0152], ["C", 0.9994, 0.834, 0.0133], ["C", 0.9975, 0.3326, 0.0144], ["Si", 0.1671, 0.6668, 0.0577], ["Si", 0.3331, 0.9998, 0.0576], ["Si", 0.1665, 0.1662, 0.0577], ["Si", 0.3322, 0.4999, 0.0577], ["Si", 0.4999, 0.8341, 0.0576], ["Si", 0.5, 0.3336, 0.0581], ["Si", 0.6655, 0.6662, 0.0582], ["Si", 0.8329, 0.9998, 0.0577], ["Si", 0.6661, 0.1662, 0.0579], ["Si", 0.8334, 0.5, 0.0583], ["Si", 0.0003, 0.8339, 0.0574], ["Si", 0.9996, 0.3331, 0.0579], ["C", 0.1667, 0.5, 0.0723], ["C", 0.3333, 0.8333, 0.0723], ["C", 0.1667, 1.0, 0.0723], ["C", 0.3333, 0.3333, 0.0723], ["C", 0.5, 0.6667, 0.0723], ["C", 0.5, 0.1667, 0.0723], ["C", 0.6667, 0.5, 0.0723], ["C", 0.8333, 0.8333, 0.0723], ["C", 0.6667, 1.0, 0.0723], ["C", 0.8333, 0.3333, 0.0723], ["C", 0.0, 0.6667, 0.0723], ["C", 0.0, 0.1667, 0.0723], ["Si", 0.1667, 0.5, 0.1159], ["Si", 0.3333, 0.8333, 0.1159], ["Si", 0.1667, 1.0, 0.1159], ["Si", 0.3333, 0.3333, 0.1159], ["Si", 0.5, 0.6667, 0.1159], ["Si", 0.5, 0.1667, 0.1159], ["Si", 0.6667, 0.5, 0.1159], ["Si", 0.8333, 0.8333, 0.1159], ["Si", 0.6667, 1.0, 0.1159], ["Si", 0.8333, 0.3333, 0.1159], ["Si", 0.0, 0.6667, 0.1159], ["Si", 0.0, 0.1667, 0.1159], ["C", 0.1667, 0.6667, 0.1305], ["C", 0.3333, 0.0, 0.1305], ["C", 0.1667, 0.1667, 0.1305], ["C", 0.3333, 0.5, 0.1305], ["C", 0.5, 0.8333, 0.1305], ["C", 0.5, 0.3333, 0.1305], ["C", 0.6667, 0.6667, 0.1305], ["C", 0.8333, 0.0, 0.1305], ["C", 0.6667, 0.1667, 0.1305], ["C", 0.8333, 0.5, 0.1305], ["C", 0.0, 0.8333, 0.1305], ["C", 0.0, 0.3333, 0.1305], ["Si", 0.1667, 0.6667, 0.1739], ["Si", 0.3333, 0.0, 0.1739], ["Si", 0.1667, 0.1667, 0.1739], ["Si", 0.3333, 0.5, 0.1739], ["Si", 0.5, 0.8333, 0.1739], ["Si", 0.5, 0.3333, 0.1739], ["Si", 0.6667, 0.6667, 0.1739], ["Si", 0.8333, 0.0, 0.1739], ["Si", 0.6667, 0.1667, 0.1739], ["Si", 0.8333, 0.5, 0.1739], ["Si", 0.0, 0.8333, 0.1739], ["Si", 0.0, 0.3333, 0.1739], ["C", 1.0, 0.5, 0.1883], ["C", 0.1667, 0.8333, 0.1883], ["C", 0.0, 0.0, 0.1883], ["C", 0.1667, 0.3333, 0.1883], ["C", 0.3333, 0.6667, 0.1883], ["C", 0.3333, 0.1667, 0.1883], ["C", 0.5, 0.5, 0.1883], ["C", 0.6667, 0.8333, 0.1883], ["C", 0.5, 1.0, 0.1883], ["C", 0.6667, 0.3333, 0.1883], ["C", 0.8333, 0.6667, 0.1883], ["C", 0.8333, 0.1667, 0.1883], ["Si", 1.0, 0.5, 0.2319], ["Si", 0.1667, 0.8333, 0.2319], ["Si", 0.0, 0.0, 0.2319], ["Si", 0.1667, 0.3333, 0.2319], ["Si", 0.3333, 0.6667, 0.2319], ["Si", 0.3333, 0.1667, 0.2319], ["Si", 0.5, 0.5, 0.2319], ["Si", 0.6667, 0.8333, 0.2319], ["Si", 0.5, 1.0, 0.2319], ["Si", 0.6667, 0.3333, 0.2319], ["Si", 0.8333, 0.6667, 0.2319], ["Si", 0.8333, 0.1667, 0.2319], ["C", 0.1667, 0.6667, 0.2464], ["C", 0.3333, 0.0, 0.2464], ["C", 0.1667, 0.1667, 0.2464], ["C", 0.3333, 0.5, 0.2464], ["C", 0.5, 0.8333, 0.2464], ["C", 0.5, 0.3333, 0.2464], ["C", 0.6667, 0.6667, 0.2464], ["C", 0.8333, 0.0, 0.2464], ["C", 0.6667, 0.1667, 0.2464], ["C", 0.8333, 0.5, 0.2464], ["C", 0.0, 0.8333, 0.2464], ["C", 0.0, 0.3333, 0.2464], ["H", 0.1667, 0.6667, 0.2711], ["H", 0.3333, 0.0, 0.2711], ["H", 0.1667, 0.1667, 0.2711], ["H", 0.3333, 0.5, 0.2711], ["H", 0.5, 0.8333, 0.2711], ["H", 0.5, 0.3333, 0.2711], ["H", 0.6667, 0.6667, 0.2711], ["H", 0.8333, 0.0, 0.2711], ["H", 0.6667, 0.1667, 0.2711], ["H", 0.8333, 0.5, 0.2711], ["H", 0.0, 0.8333, 0.2711], ["H", 0.0, 0.3333, 0.2711], ["O", 0.9902, 0.0124, 0.9618], ["O", 0.5224, 0.9222, 0.7898], ["Hf", 0.8034, 0.3159, 0.8663], ["O", 0.7025, 0.4418, 0.7309], ["O", 0.152, 0.3559, 0.7864], ["O", 0.376, 0.0107, 0.9075], ["Zr", 0.3598, 0.1267, 0.7593], ["O", 0.8296, 0.1677, 0.9623], ["Hf", 0.863, 0.5386, 0.9389], ["O", 0.2671, 0.9442, 0.7315], ["O", 0.4979, 0.5107, 0.6685], ["O", 0.4242, 0.3622, 0.7854], ["O", 0.6441, 0.6374, 0.9027], ["Zr", 0.4995, 0.6609, 0.6956], ["O", 0.7784, 0.5085, 0.8543], ["O", 0.7143, 0.4913, 0.7882], ["O", 0.7362, 0.276, 0.8172], ["O", 0.1773, 0.068, 0.857], ["O", 0.9286, 0.4093, 0.7279], ["O", 0.2071, 0.8403, 0.8475], ["O", 0.3172, 0.6195, 0.8439], ["O", 0.8579, 0.005, 0.8963], ["O", 0.675, 0.3399, 0.9631], ["Hf", 0.0862, 0.7481, 0.7558], ["Hf", 0.5618, 0.3208, 0.815], ["O", 0.1999, 0.6692, 0.7284], ["O", 0.6866, 0.8709, 0.8362], ["O", 0.1418, 0.1816, 0.9073], ["O", 0.6749, 0.1313, 0.899], ["O", 0.1714, 0.095, 0.7778], ["Hf", 0.659, 0.9522, 0.8783], ["O", 0.9373, 0.7981, 0.8396], ["O", 0.971, 0.0434, 0.8165], ["Hf", 0.3167, 0.8212, 0.9316], ["O", 0.5724, 0.2202, 0.77], ["O", 0.4978, 0.0119, 0.9607], ["O", 0.6035, 0.6554, 0.7867], ["O", 0.0023, 0.9974, 0.6689], ["O", 0.175, 0.8265, 0.6684], ["Hf", 0.5395, 0.7785, 0.7617], ["O", 0.0025, 0.5043, 0.6675], ["O", 0.3374, 0.4928, 0.9098], ["O", 0.9496, 0.7117, 0.7195], ["O", 0.8593, 0.2093, 0.7741], ["Zr", 0.7246, 0.0703, 0.8076], ["Hf", 0.1386, 0.476, 0.7496], ["O", 0.3406, 0.6447, 0.7856], ["Hf", 0.3486, 0.7989, 0.8193], ["O", 0.6807, 0.7143, 0.7261], ["O", 0.686, 0.8235, 0.67], ["O", 0.1809, 0.3403, 0.8486], ["O", 0.505, 0.8209, 0.9084], ["O", 0.6949, 0.352, 0.6691], ["Hf", 0.868, 0.8296, 0.701], ["O", 0.1491, 0.3119, 0.9619], ["O", 0.0063, 0.4922, 0.857], ["O", 0.8122, 0.6543, 0.9643], ["O", 0.3062, 0.1554, 0.6687], ["Hf", 0.1816, 0.494, 0.8813], ["O", 0.3508, 0.6839, 0.961], ["O", 0.2292, 0.8559, 0.7901], ["O", 0.6595, 0.8173, 0.9628], ["O", 0.7375, 0.3878, 0.9066], ["O", 0.8267, 0.1429, 0.85], ["Hf", 0.3678, 0.057, 0.8629], ["O", 0.103, 0.2842, 0.7308], ["Hf", 0.0317, 0.1421, 0.864], ["O", 0.4964, 0.8336, 0.7207], ["O", 0.1802, 0.8268, 0.9617], ["Hf", 0.5263, 0.6698, 0.9333], ["Hf", 0.796, 0.8038, 0.8078], ["O", 0.9497, 0.6846, 0.9063], ["Hf", 0.0072, 0.1331, 0.7662], ["O", 0.345, 0.6797, 0.6694], ["Hf", 0.3248, 0.4628, 0.8143], ["Hf", 0.6027, 0.4635, 0.88], ["Hf", 0.5711, 0.4949, 0.7539], ["Hf", 0.174, 0.1806, 0.6988], ["O", 0.4151, 0.5549, 0.7363], ["O", 0.4848, 0.9894, 0.6696], ["O", 0.4771, 0.4922, 0.9623], ["Hf", 0.5616, 0.1872, 0.9292], ["O", 0.9947, 0.0118, 0.7264], ["O", 0.4664, 0.3015, 0.9097], ["O", 0.3481, 0.1801, 0.9623], ["O", 0.1621, 0.3167, 0.6689], ["O", 0.4948, 0.9601, 0.849], ["Hf", 0.3267, 0.8488, 0.6983], ["Hf", 0.8536, 0.5003, 0.6962], ["O", 0.4878, 0.4453, 0.8414], ["O", 0.7683, 0.9361, 0.7752], ["Hf", 0.9575, 0.1386, 0.9336], ["O", 0.0164, 0.5499, 0.7762], ["O", 0.3726, 0.1128, 0.8155], ["Hf", 0.3079, 0.3106, 0.9339], ["O", 0.8352, 0.6655, 0.6681], ["O", 0.9979, 0.5043, 0.9628], ["O", 0.9645, 0.8164, 0.781], ["Hf", 0.9958, 0.6746, 0.8645], ["O", 0.3536, 0.2517, 0.7273], ["Hf", 0.7993, 0.3734, 0.7666], ["O", 0.5607, 0.2474, 0.8603], ["O", 0.9931, 0.3048, 0.8956], ["O", 0.1944, 0.6726, 0.9005], ["Hf", 0.1268, 0.958, 0.8149]]}, "definitions": "The barrier for holes is the channel's valence edge less the insulator's, and that for electrons is the insulator's conduction edge less the channel's. By our own rule, the glass's valence edge passes over one filled level for every 20 anions, which in oxides usually puts it 0.2 to 0.7 eV under the highest, and with nitrogen can put it further. Its conduction edge passes over up to as many empty levels that are spread over fewer than ten atoms.", "run_times": ["r²SCAN and HSE06 on the channel's crystal (8 atoms): 8 s on 16 vCPUs (Intel Xeon).", "melt, quench and vibrations of the glass with PET-MAD, 6 runs (99 atoms): 1,699 to 2,197 s each on 4 vCPUs (AMD EPYC).", "r²SCAN relaxation of the glass in the DFT code, 6 runs (99 atoms): 256 to 1,039 s each on 16 vCPUs (AMD EPYC, Intel Xeon).", "levels of the glass in the DFT code, once with HSE06 and twice with dielectric-dependent PBE0, 6 runs (99 atoms): 452 to 1,726 s each on 16 vCPUs (AMD EPYC, Intel Xeon).", "melt and quench of the insulator on the channel with PET-MAD, 10 runs (273 atoms): 716 to 1,701 s each on 16 vCPUs (AMD EPYC, Intel Xeon).", "r²SCAN relaxation of the stack in the DFT code, 10 runs (369 atoms): 267 to 666 s each on 16 vCPUs (AMD EPYC, Intel Xeon)."]}